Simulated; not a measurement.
{"formula": "PdPt4Te8", "space_group": "R-3m", "property": "optical response and colour of a metal", "method": {"name": "r²SCAN+rVV10", "program": "dft", "known_error": "In our tests on 21 metals, its reflectance near 633 nm missed the measured one by 4 percentage points in the median, but by 19 to 28 in copper, TiN and AuAl₂, and in an earlier test by 38 in VN."}, "notes": ["The spectrum is that of independent particles, without local fields or spin–orbit coupling. The free electrons' damping isn't calculated, but taken as 0.1 eV. The transitions between bands are smeared by 0.1 eV, and their lifetimes, which would smooth peaks and dips, are left out.", "A reflectance is a flat surface's at normal incidence, and the colour is that of its mirror reflection in daylight. They and ε are means over polarisations. The film is free-standing and has that mean ε, and the sunlight is AM1.5G. The sphere is far smaller than the wavelength, and a value for a range is a mean over photon energy.", "The lowest plasmon is taken as the first energy at which ε₁ rises through zero with an ε₂ under 2, or under 5 if that zero is sharp. The strongest peak of energy loss can lie far higher. Over 8 eV ε₁ often grazes zero, so the plasmon can be many eV wide, and another zero could have counted. Its energy hasn't been tested against measurement."], "structure": {"cell": {"a": 7.933, "c": 18.644}, "sites": [["Pd", "3a", 0, 0, 0], ["Pt", "3b", 0, 0, 0.5], ["Pt", "9d", 0.5, 0, 0.5], ["Te", "6c", 0, 0, 0.2428], ["Te", "18h", 0.1629, 0.8371, 0.0899]], "relaxed_in": "r²SCAN+rVV10", "starting_structure": "a calculated one from the Alexandria database"}, "values": {"unscreened_plasma_energy_of_free_electrons_eV": 3.29, "least_unscreened_plasma_energy_over_polarisations_eV": 3.23, "polarisation_of_plasmon_and_onset": "none, as they are those of the mean ε", "lowest_plasmon_eV": 18.32, "interband_onset_eV": null, "reflectance_percent": {"450 nm": 50, "550 nm": 53, "633 nm": 57, "650 nm": 57}, "permittivity_at_633_nm": {"ε1": -3.6, "ε2": 20}, "interband_ε2": {"0.5 eV": 39, "0.75 eV": 23, "1 eV": 28, "1.25 eV": 31, "1.5 eV": 30, "2 eV": 19, "3 eV": 8.5, "5 eV": 8.3}, "plasmonic_quality_−ε1/ε2_at_633_nm": 0.18, "colour_CIELAB": {"L*": 78, "a*": 1, "b*": 4, "C*": 4}, "sunlight_absorbed_by_an_opaque_piece_percent": 44, "daylight_through_a_10_nm_film_percent": 27, "width_of_hyperbolic_range_eV": 0.0, "absorption_of_a_small_sphere_in_water_um2_per_um3": {"400 to 700 nm": 21, "700 to 1350 nm": 4.8}, "mean_interband_ε2_from_800_to_2500_nm": 29}, "ground_state": {"method": "r²SCAN+rVV10", "program": "dft", "energy_above_hull_meV_per_atom": 71, "magnetic_order": "none"}, "notes_on_the_results": {"notes": ["The free electrons' plasma energy is 3.29 eV (3.2 across c and 3.4 along c). The mean ε₁ first rises through zero at 0.72 eV, but with an ε₂ of 27 that is too damped to count as a plasmon. The lowest zero that is sharp, or has little loss, is the plasmon at 18.32 eV.", "Up to 8 eV, the mean ε₂ of the transitions between bands has local peaks of 31 at 1.3 eV and 8.7 at 5.5 eV. It is already over 1 at 0.3 eV, the lowest energy that is looked at, so no onset is given. A clear window, in which it stays under 1 just above the plasmon, is looked for only where the plasmon lies under 5 eV.", "At 633 nm, depending on the polarisation, it reflects 59% across c and 54% along c, a contrast of 5 points.", "Between 0.5 and 5 eV, a small sphere of it in water absorbs with its most prominent peak at 3.96 eV, where its cross-section for each volume is 46 μm² per μm³ and ε is 0.82 + 5.1i for the polarisation that absorbs most. The sphere's plasmon needs ε₁ near −3.5 and a small ε₂.", "From 7.52 eV to 8 eV, the highest that is looked at, ε₁ is negative for one polarisation and positive for another, and that is the widest of several such stretches. But to count as hyperbolic it has to be larger in size than ε₂ in both, and no such range is 0.05 eV wide. Within that stretch it comes nearest at 7.81 eV, where ε is −0.57 + 2.4i across c and 0.75 + 3.3i along c."]}, "run_times": {"this_property": ["r²SCAN+rVV10 single point with independent-particle optics (13 atoms, 6×6×6 k-mesh, 229 bands, k·p interpolation between the k-points): 70 s on 16 vCPUs (Intel Xeon)."]}}